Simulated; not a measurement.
{"formula": "Mg2RuGa3", "space_group": "Cmcm", "property": "Mössbauer parameters", "of": {"nucleus": "99Ru"}, "method": {"name": "r²SCAN", "program": "dft", "known_error": "In our tests its isomer shifts missed 11 measured ones by 0.06 mm/s on average, of a range of 1.9."}, "notes": ["The parameters are for atoms at rest. Velocities are for the γ ray of 89.4 keV. The coupling is eQVzz, for the excited level's tabulated quadrupole moment Q of +231 mb (Stone, IAEA, INDC(NDS)-0833, 2021).", "The isomer shift is against Ru metal, from the density at the nucleus by a straight line that is fitted to the measured shifts of 11 sites. Four of those are complex ions, which we calculated in salts of our own choice. We haven't compared this nucleus's calculated couplings with measured ones."], "caution": "Some of these results are doubtful; see the notes after them.", "values": {"sites": {"Ru": {"isomer_shift_mm_per_s": -0.58, "quadrupole_coupling_mm_per_s": -0.02}}}, "structure": {"cell": {"a": 5.262, "b": 8.817, "c": 8.445}, "sites": [["Mg", "8f", 0, 0.3261, 0.0668], ["Ru", "4c", 0, 0.8376, 0.25], ["Ga", "4a", 0, 0, 0], ["Ga", "8g", 0.24, 0.5907, 0.25]], "relaxed_in": "r²SCAN", "starting_structure": "a guess, made by putting other elements into another crystal's structure, and relaxing or resizing it with learned potentials"}, "ground_state": {"method": "r²SCAN", "program": "dft", "energy_above_hull_meV_per_atom": 0, "magnetic_order": "none"}, "notes_on_the_results": {"notes": ["At Ru, a coarser mesh of k-points changes the quadrupole coupling by 0.01 mm/s.", "So its gradient, in 10²¹ V/m², isn't given as a value: Vzz = −0.24 along c and η = 0.62.", "By Löwdin's projections, Ru's d orbitals hold 7.74 electrons, and dxy + dx²−y² − (dxz + dyz)/2 − dz² is −0.07, with z along the axis of Vzz. These counts move charge from anions to cations, so they compare only between sites with like neighbours, and to about 0.03 electron. A positive imbalance makes Vzz more positive, but uneven p orbitals, which aren't counted, often outweigh it.", "The remaining notes are on the crystal's structure and ground state.", "Learned potentials relaxed some other structures of this formula and put them higher, and DFT didn't calculate them, so one may still be lower."]}, "run_times": {"this_property": ["r²SCAN single point with electric field gradients, 2 runs (12 atoms): 10 s (500 k-points) and 21 s (960 k-points) on 16 vCPUs (AMD EPYC).", "r²SCAN single point (12 atoms, 500 k-points): 14 s on 16 vCPUs (AMD EPYC).", "Together these used 12 vCPU-minutes."]}}